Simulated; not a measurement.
{"series": "A molecule breaks one of a surface atom's bonds (the etchant: HF; the surface: α-cristobalite SiO₂(101) with 4.9 OCH₃ per nm²; the site: 1; the bond: to *O (a back bond); the atom's end groups: (OCH₃); the atom's bonds to the solid: 3)", "what_changes": "the proton's relay", "about": "These values are gathered from the members' own records, and the series may have further members that aren't given here. A pair of members is compared in the methods that have both. The methods disagree on it if two put it in opposite orders, each by more than any stated margin, and it's otherwise too close to tell if one is within that margin. Signs are counted likewise. A percentage is null where the mean size is within the margin. Agreement between methods doesn't show that they're right.", "quantities": [{"quantity": "the barrier from the lowest earlier minimum on the surface to the saddle, in eV", "methods_and_checks": ["Plane-wave PAW DFT on slabs in VASP 6.6.1, with no zero-point terms. A learned potential proposed the structures, r²SCAN+rVV10 converged them, and any other method is a single point on those. Where 17 saddles from the same search were set against experiments, mostly for small molecules on silicon and metals, r²SCAN+rVV10's energy from the gas was off by 0.38 eV on average (70% of their mean size), and too low in 16. Against seven measured activation energies of eliminations from silanes, halodisilanes and germanes in the gas, r²SCAN+rVV10 with zero-point terms was off by 0.18 eV on average (8%), and missed our mark on the changes between like reactions (0.28 eV off, or about 100% of their mean size). On those molecules ωB97M-V (7%) and CCSD(T) (5%) met our marks. The highest step of one atom's removal didn't predict the measured activation energies of eight whole etches of Si and SiO₂, and missed our mark. Three of those, all by halogens or their atoms, had a stage for which no path to a stable product was found, and the other five were off by 0.8 eV on average (about 80%). These checks, and any counts of repeated searches, are from calculations in our DFT code, another code. The quickest 26 of 28 steps that were searched afresh in both codes had the same sort of outcome, though in one a search found only a part of the path. Their r²SCAN+rVV10 barriers and other energies differed by a mean 0.018 eV (under 2%), and by at most 0.05 eV but for two reaction energies (0.13 and 0.28 eV), whose searches probably found different products. The other 2 weren't compared. RPBE has no dispersion term, so can put a state that dispersion binds, as it does a large adsorbed molecule, far too high. The methods' agreement is therefore also counted without it. A value “on a cluster” is a hybrid's on the slab, corrected to the named method on a cluster that is cut from it, and so isn't independent of that hybrid's."], "members": [{"member": "HF", "r²SCAN+rVV10": 1.15, "CCSD(T) on a cluster": 1.41, "HSE06-D3(BJ)": 1.32, "rev-vdW-DF2": 1.11, "RPBE": 1.43, "ωB97M-V on a cluster": 1.27}, {"member": "H₂O", "r²SCAN+rVV10": 1.3, "CCSD(T) on a cluster": 1.59, "HSE06-D3(BJ)": 1.53, "rev-vdW-DF2": 1.3, "RPBE": 1.75, "ωB97M-V on a cluster": 1.48}, {"member": "NH₃", "r²SCAN+rVV10": 0.9, "CCSD(T) on a cluster": 1.05, "HSE06-D3(BJ)": 1.06, "rev-vdW-DF2": 1.0, "RPBE": 1.53, "ωB97M-V on a cluster": 1.0}, {"member": "none", "r²SCAN+rVV10": 1.37, "CCSD(T) on a cluster": 1.53, "HSE06-D3(BJ)": 1.45, "rev-vdW-DF2": 1.29, "RPBE": 1.45, "ωB97M-V on a cluster": 1.42}], "agreement": {"margin": 0.03, "all methods but CCSD(T) on a cluster and RPBE and ωB97M-V on a cluster": {"on_each_member's_sign": {"agree": 4, "disagree": 0}, "on_each_pair's_order": {"agree": 5, "disagree": 1}}, "all methods": {"on_each_member's_sign": {"agree": 4, "disagree": 0}, "on_each_pair's_order": {"agree": 2, "disagree": 3, "too_close_to_tell": 1}}, "HSE06-D3(BJ) against r²SCAN+rVV10": {"on_each_member's_sign": {"agree": 4, "disagree": 0}, "on_each_pair's_order": {"agree": 5, "disagree": 1}, "mean_difference": 0.16, "mean_absolute_difference_as_percent_of_the_mean_size": 13.6, "mean_absolute_difference_in_changes_between_members_as_percent_of_their_mean_size": 29.5}, "rev-vdW-DF2 against r²SCAN+rVV10": {"on_each_member's_sign": {"agree": 4, "disagree": 0}, "on_each_pair's_order": {"agree": 5, "disagree": 0, "too_close_to_tell": 1}, "mean_difference": -0.005, "mean_absolute_difference_as_percent_of_the_mean_size": 4.7, "mean_absolute_difference_in_changes_between_members_as_percent_of_their_mean_size": 37.2}, "CCSD(T) on a cluster against r²SCAN+rVV10": {"on_each_member's_sign": {"agree": 4, "disagree": 0}, "on_each_pair's_order": {"agree": 5, "disagree": 1}, "mean_difference": 0.215, "mean_absolute_difference_as_percent_of_the_mean_size": 18.2, "mean_absolute_difference_in_changes_between_members_as_percent_of_their_mean_size": 33.3}, "RPBE against r²SCAN+rVV10": {"on_each_member's_sign": {"agree": 4, "disagree": 0}, "on_each_pair's_order": {"agree": 2, "disagree": 3, "too_close_to_tell": 1}, "mean_difference": 0.36, "mean_absolute_difference_as_percent_of_the_mean_size": 30.5, "mean_absolute_difference_in_changes_between_members_as_percent_of_their_mean_size": 116.7}, "ωB97M-V on a cluster against r²SCAN+rVV10": {"on_each_member's_sign": {"agree": 4, "disagree": 0}, "on_each_pair's_order": {"agree": 5, "disagree": 1}, "mean_difference": 0.112, "mean_absolute_difference_as_percent_of_the_mean_size": 9.5, "mean_absolute_difference_in_changes_between_members_as_percent_of_their_mean_size": 26.3}}}, {"quantity": "the largest rise on the whole way from the reactants to the products, any desorption included, in eV", "methods_and_checks": ["Plane-wave PAW DFT on slabs in VASP 6.6.1, with no zero-point terms. A learned potential proposed the structures, r²SCAN+rVV10 converged them, and any other method is a single point on those. Where 17 saddles from the same search were set against experiments, mostly for small molecules on silicon and metals, r²SCAN+rVV10's energy from the gas was off by 0.38 eV on average (70% of their mean size), and too low in 16. Against seven measured activation energies of eliminations from silanes, halodisilanes and germanes in the gas, r²SCAN+rVV10 with zero-point terms was off by 0.18 eV on average (8%), and missed our mark on the changes between like reactions (0.28 eV off, or about 100% of their mean size). On those molecules ωB97M-V (7%) and CCSD(T) (5%) met our marks. The highest step of one atom's removal didn't predict the measured activation energies of eight whole etches of Si and SiO₂, and missed our mark. Three of those, all by halogens or their atoms, had a stage for which no path to a stable product was found, and the other five were off by 0.8 eV on average (about 80%). These checks, and any counts of repeated searches, are from calculations in our DFT code, another code. The quickest 26 of 28 steps that were searched afresh in both codes had the same sort of outcome, though in one a search found only a part of the path. Their r²SCAN+rVV10 barriers and other energies differed by a mean 0.018 eV (under 2%), and by at most 0.05 eV but for two reaction energies (0.13 and 0.28 eV), whose searches probably found different products. The other 2 weren't compared. RPBE has no dispersion term, so can put a state that dispersion binds, as it does a large adsorbed molecule, far too high. The methods' agreement is therefore also counted without it. A value “on a cluster” is a hybrid's on the slab, corrected to the named method on a cluster that is cut from it, and so isn't independent of that hybrid's."], "members": [{"member": "HF", "note": "It includes the relay's own desorption. In r²SCAN+rVV10 its surface after the step lies 0.75 eV above the lowest product found, so a better way to the gas may need up to that much less.", "r²SCAN+rVV10": 1.33, "CCSD(T) on a cluster": 1.41, "HSE06-D3(BJ)": 1.42, "rev-vdW-DF2": 1.44, "RPBE": 1.71, "ωB97M-V on a cluster": 1.32}, {"member": "H₂O", "note": "It includes the relay's own desorption. In r²SCAN+rVV10 its surface after the step lies 0.75 eV above the lowest product found, so a better way to the gas may need up to that much less.", "r²SCAN+rVV10": 1.49, "CCSD(T) on a cluster": 1.59, "HSE06-D3(BJ)": 1.61, "rev-vdW-DF2": 1.61, "RPBE": 1.76, "ωB97M-V on a cluster": 1.52}, {"member": "NH₃", "note": "It includes the relay's own desorption. In r²SCAN+rVV10 its surface after the step lies 0.75 eV above the lowest product found, so a better way to the gas may need up to that much less.", "r²SCAN+rVV10": 1.45, "CCSD(T) on a cluster": 1.44, "HSE06-D3(BJ)": 1.55, "rev-vdW-DF2": 1.55, "RPBE": 1.55, "ωB97M-V on a cluster": 1.45}, {"member": "none", "r²SCAN+rVV10": 1.37, "CCSD(T) on a cluster": 1.53, "HSE06-D3(BJ)": 1.45, "rev-vdW-DF2": 1.29, "RPBE": 1.45, "ωB97M-V on a cluster": 1.42}], "agreement": {"margin": 0.03, "all methods but CCSD(T) on a cluster and RPBE and ωB97M-V on a cluster": {"on_each_member's_sign": {"agree": 4, "disagree": 0}, "on_each_pair's_order": {"agree": 5, "disagree": 1}}, "all methods": {"on_each_member's_sign": {"agree": 4, "disagree": 0}, "on_each_pair's_order": {"agree": 3, "disagree": 3}}, "HSE06-D3(BJ) against r²SCAN+rVV10": {"on_each_member's_sign": {"agree": 4, "disagree": 0}, "on_each_pair's_order": {"agree": 5, "disagree": 0, "too_close_to_tell": 1}, "mean_difference": 0.0975, "mean_absolute_difference_as_percent_of_the_mean_size": 6.9, "mean_absolute_difference_in_changes_between_members_as_percent_of_their_mean_size": 23.2}, "rev-vdW-DF2 against r²SCAN+rVV10": {"on_each_member's_sign": {"agree": 4, "disagree": 0}, "on_each_pair's_order": {"agree": 5, "disagree": 1}, "mean_difference": 0.0625, "mean_absolute_difference_as_percent_of_the_mean_size": 7.3, "mean_absolute_difference_in_changes_between_members_as_percent_of_their_mean_size": 108.9}, "CCSD(T) on a cluster against r²SCAN+rVV10": {"on_each_member's_sign": {"agree": 4, "disagree": 0}, "on_each_pair's_order": {"agree": 4, "disagree": 1, "too_close_to_tell": 1}, "mean_difference": 0.0825, "mean_absolute_difference_as_percent_of_the_mean_size": 6.2, "mean_absolute_difference_in_changes_between_members_as_percent_of_their_mean_size": 94.6}, "RPBE against r²SCAN+rVV10": {"on_each_member's_sign": {"agree": 4, "disagree": 0}, "on_each_pair's_order": {"agree": 4, "disagree": 2}, "mean_difference": 0.207, "mean_absolute_difference_as_percent_of_the_mean_size": 14.7, "mean_absolute_difference_in_changes_between_members_as_percent_of_their_mean_size": 191.1}, "ωB97M-V on a cluster against r²SCAN+rVV10": {"on_each_member's_sign": {"agree": 4, "disagree": 0}, "on_each_pair's_order": {"agree": 5, "disagree": 0, "too_close_to_tell": 1}, "mean_difference": 0.0175, "mean_absolute_difference_as_percent_of_the_mean_size": 1.6, "mean_absolute_difference_in_changes_between_members_as_percent_of_their_mean_size": 37.5}}}, {"quantity": "the saddle's energy from the gas, in eV", "methods_and_checks": ["Plane-wave PAW DFT on slabs in VASP 6.6.1, with no zero-point terms. A learned potential proposed the structures, r²SCAN+rVV10 converged them, and any other method is a single point on those. Where 17 saddles from the same search were set against experiments, mostly for small molecules on silicon and metals, r²SCAN+rVV10's energy from the gas was off by 0.38 eV on average (70% of their mean size), and too low in 16. Against seven measured activation energies of eliminations from silanes, halodisilanes and germanes in the gas, r²SCAN+rVV10 with zero-point terms was off by 0.18 eV on average (8%), and missed our mark on the changes between like reactions (0.28 eV off, or about 100% of their mean size). On those molecules ωB97M-V (7%) and CCSD(T) (5%) met our marks. The highest step of one atom's removal didn't predict the measured activation energies of eight whole etches of Si and SiO₂, and missed our mark. Three of those, all by halogens or their atoms, had a stage for which no path to a stable product was found, and the other five were off by 0.8 eV on average (about 80%). These checks, and any counts of repeated searches, are from calculations in our DFT code, another code. The quickest 26 of 28 steps that were searched afresh in both codes had the same sort of outcome, though in one a search found only a part of the path. Their r²SCAN+rVV10 barriers and other energies differed by a mean 0.018 eV (under 2%), and by at most 0.05 eV but for two reaction energies (0.13 and 0.28 eV), whose searches probably found different products. The other 2 weren't compared. RPBE has no dispersion term, so can put a state that dispersion binds, as it does a large adsorbed molecule, far too high. The methods' agreement is therefore also counted without it. A value “on a cluster” is a hybrid's on the slab, corrected to the named method on a cluster that is cut from it, and so isn't independent of that hybrid's."], "members": [{"member": "HF", "r²SCAN+rVV10": 0.1, "CCSD(T) on a cluster": 0.59, "HSE06-D3(BJ)": 0.4, "rev-vdW-DF2": 0.16, "RPBE": 0.95, "ωB97M-V on a cluster": 0.41}, {"member": "H₂O", "r²SCAN+rVV10": 0.09, "CCSD(T) on a cluster": 0.59, "HSE06-D3(BJ)": 0.42, "rev-vdW-DF2": 0.18, "RPBE": 1.22, "ωB97M-V on a cluster": 0.43}, {"member": "NH₃", "r²SCAN+rVV10": -0.28, "CCSD(T) on a cluster": 0.12, "HSE06-D3(BJ)": 0.01, "rev-vdW-DF2": -0.07, "RPBE": 1.22, "ωB97M-V on a cluster": 0.01}, {"member": "none", "r²SCAN+rVV10": 0.81, "CCSD(T) on a cluster": 1.13, "HSE06-D3(BJ)": 1.01, "rev-vdW-DF2": 0.82, "RPBE": 1.3, "ωB97M-V on a cluster": 1.0}], "agreement": {"margin": 0.03, "all methods but CCSD(T) on a cluster and RPBE and ωB97M-V on a cluster": {"on_each_member's_sign": {"agree": 3, "disagree": 0, "too_close_to_tell": 1}, "on_each_pair's_order": {"agree": 5, "disagree": 0, "too_close_to_tell": 1}}, "all methods": {"on_each_member's_sign": {"agree": 3, "disagree": 1}, "on_each_pair's_order": {"agree": 3, "disagree": 1, "too_close_to_tell": 2}}, "HSE06-D3(BJ) against r²SCAN+rVV10": {"on_each_member's_sign": {"agree": 3, "disagree": 0, "too_close_to_tell": 1}, "on_each_pair's_order": {"agree": 5, "disagree": 0, "too_close_to_tell": 1}, "mean_difference": 0.28, "mean_absolute_difference_as_percent_of_the_mean_size": 87.5, "mean_absolute_difference_in_changes_between_members_as_percent_of_their_mean_size": 12.2}, "rev-vdW-DF2 against r²SCAN+rVV10": {"on_each_member's_sign": {"agree": 4, "disagree": 0}, "on_each_pair's_order": {"agree": 5, "disagree": 0, "too_close_to_tell": 1}, "mean_difference": 0.0925, "mean_absolute_difference_as_percent_of_the_mean_size": 28.9, "mean_absolute_difference_in_changes_between_members_as_percent_of_their_mean_size": 19.2}, "CCSD(T) on a cluster against r²SCAN+rVV10": {"on_each_member's_sign": {"agree": 3, "disagree": 1}, "on_each_pair's_order": {"agree": 5, "disagree": 0, "too_close_to_tell": 1}, "mean_difference": 0.427, "mean_absolute_difference_as_percent_of_the_mean_size": 133.6, "mean_absolute_difference_in_changes_between_members_as_percent_of_their_mean_size": 19.2}, "RPBE against r²SCAN+rVV10": {"on_each_member's_sign": {"agree": 3, "disagree": 1}, "on_each_pair's_order": {"agree": 3, "disagree": 1, "too_close_to_tell": 2}, "mean_difference": 0.992, "mean_absolute_difference_as_percent_of_the_mean_size": 310.2, "mean_absolute_difference_in_changes_between_members_as_percent_of_their_mean_size": 100.9}, "ωB97M-V on a cluster against r²SCAN+rVV10": {"on_each_member's_sign": {"agree": 3, "disagree": 0, "too_close_to_tell": 1}, "on_each_pair's_order": {"agree": 5, "disagree": 0, "too_close_to_tell": 1}, "mean_difference": 0.282, "mean_absolute_difference_as_percent_of_the_mean_size": 88.3, "mean_absolute_difference_in_changes_between_members_as_percent_of_their_mean_size": 14.3}}}, {"quantity": "the adsorption energy, in eV", "methods_and_checks": ["Plane-wave PAW DFT on slabs in VASP 6.6.1, with no zero-point terms. A learned potential proposed the structures, r²SCAN+rVV10 converged them, and any other method is a single point on those. Where 17 saddles from the same search were set against experiments, mostly for small molecules on silicon and metals, r²SCAN+rVV10's energy from the gas was off by 0.38 eV on average (70% of their mean size), and too low in 16. Against seven measured activation energies of eliminations from silanes, halodisilanes and germanes in the gas, r²SCAN+rVV10 with zero-point terms was off by 0.18 eV on average (8%), and missed our mark on the changes between like reactions (0.28 eV off, or about 100% of their mean size). On those molecules ωB97M-V (7%) and CCSD(T) (5%) met our marks. The highest step of one atom's removal didn't predict the measured activation energies of eight whole etches of Si and SiO₂, and missed our mark. Three of those, all by halogens or their atoms, had a stage for which no path to a stable product was found, and the other five were off by 0.8 eV on average (about 80%). These checks, and any counts of repeated searches, are from calculations in our DFT code, another code. The quickest 26 of 28 steps that were searched afresh in both codes had the same sort of outcome, though in one a search found only a part of the path. Their r²SCAN+rVV10 barriers and other energies differed by a mean 0.018 eV (under 2%), and by at most 0.05 eV but for two reaction energies (0.13 and 0.28 eV), whose searches probably found different products. The other 2 weren't compared. RPBE has no dispersion term, so can put a state that dispersion binds, as it does a large adsorbed molecule, far too high. The methods' agreement is therefore also counted without it. A value “on a cluster” is a hybrid's on the slab, corrected to the named method on a cluster that is cut from it, and so isn't independent of that hybrid's."], "members": [{"member": "HF", "r²SCAN+rVV10": -1.05, "CCSD(T) on a cluster": -0.82, "HSE06-D3(BJ)": -0.92, "rev-vdW-DF2": -0.95, "RPBE": -0.48, "ωB97M-V on a cluster": -0.86}, {"member": "H₂O", "r²SCAN+rVV10": -1.21, "CCSD(T) on a cluster": -1.01, "HSE06-D3(BJ)": -1.11, "rev-vdW-DF2": -1.12, "RPBE": -0.53, "ωB97M-V on a cluster": -1.05}, {"member": "NH₃", "r²SCAN+rVV10": -1.18, "CCSD(T) on a cluster": -0.93, "HSE06-D3(BJ)": -1.05, "rev-vdW-DF2": -1.07, "RPBE": -0.32, "ωB97M-V on a cluster": -0.99}, {"member": "none", "r²SCAN+rVV10": -0.56, "CCSD(T) on a cluster": -0.4, "HSE06-D3(BJ)": -0.45, "rev-vdW-DF2": -0.47, "RPBE": -0.15, "ωB97M-V on a cluster": -0.42}], "agreement": {"margin": 0.03, "all methods but CCSD(T) on a cluster and RPBE and ωB97M-V on a cluster": {"on_each_member's_sign": {"agree": 4, "disagree": 0}, "on_each_pair's_order": {"agree": 5, "disagree": 0, "too_close_to_tell": 1}}, "all methods": {"on_each_member's_sign": {"agree": 4, "disagree": 0}, "on_each_pair's_order": {"agree": 4, "disagree": 1, "too_close_to_tell": 1}}, "HSE06-D3(BJ) against r²SCAN+rVV10": {"on_each_member's_sign": {"agree": 4, "disagree": 0}, "on_each_pair's_order": {"agree": 5, "disagree": 0, "too_close_to_tell": 1}, "mean_difference": 0.117, "mean_absolute_difference_as_percent_of_the_mean_size": 11.7, "mean_absolute_difference_in_changes_between_members_as_percent_of_their_mean_size": 5.3}, "rev-vdW-DF2 against r²SCAN+rVV10": {"on_each_member's_sign": {"agree": 4, "disagree": 0}, "on_each_pair's_order": {"agree": 5, "disagree": 0, "too_close_to_tell": 1}, "mean_difference": 0.0975, "mean_absolute_difference_as_percent_of_the_mean_size": 9.7, "mean_absolute_difference_in_changes_between_members_as_percent_of_their_mean_size": 3.4}, "CCSD(T) on a cluster against r²SCAN+rVV10": {"on_each_member's_sign": {"agree": 4, "disagree": 0}, "on_each_pair's_order": {"agree": 5, "disagree": 0, "too_close_to_tell": 1}, "mean_difference": 0.21, "mean_absolute_difference_as_percent_of_the_mean_size": 21.0, "mean_absolute_difference_in_changes_between_members_as_percent_of_their_mean_size": 14.4}, "RPBE against r²SCAN+rVV10": {"on_each_member's_sign": {"agree": 4, "disagree": 0}, "on_each_pair's_order": {"agree": 4, "disagree": 1, "too_close_to_tell": 1}, "mean_difference": 0.63, "mean_absolute_difference_as_percent_of_the_mean_size": 63.0, "mean_absolute_difference_in_changes_between_members_as_percent_of_their_mean_size": 70.2}, "ωB97M-V on a cluster against r²SCAN+rVV10": {"on_each_member's_sign": {"agree": 4, "disagree": 0}, "on_each_pair's_order": {"agree": 5, "disagree": 0, "too_close_to_tell": 1}, "mean_difference": 0.17, "mean_absolute_difference_as_percent_of_the_mean_size": 17.0, "mean_absolute_difference_in_changes_between_members_as_percent_of_their_mean_size": 8.7}}}, {"quantity": "the reaction energy, in eV", "methods_and_checks": ["Plane-wave PAW DFT on slabs in VASP 6.6.1, with no zero-point terms. A learned potential proposed the structures, r²SCAN+rVV10 converged them, and any other method is a single point on those. Where 17 saddles from the same search were set against experiments, mostly for small molecules on silicon and metals, r²SCAN+rVV10's energy from the gas was off by 0.38 eV on average (70% of their mean size), and too low in 16. Against seven measured activation energies of eliminations from silanes, halodisilanes and germanes in the gas, r²SCAN+rVV10 with zero-point terms was off by 0.18 eV on average (8%), and missed our mark on the changes between like reactions (0.28 eV off, or about 100% of their mean size). On those molecules ωB97M-V (7%) and CCSD(T) (5%) met our marks. The highest step of one atom's removal didn't predict the measured activation energies of eight whole etches of Si and SiO₂, and missed our mark. Three of those, all by halogens or their atoms, had a stage for which no path to a stable product was found, and the other five were off by 0.8 eV on average (about 80%). These checks, and any counts of repeated searches, are from calculations in our DFT code, another code. The quickest 26 of 28 steps that were searched afresh in both codes had the same sort of outcome, though in one a search found only a part of the path. Their r²SCAN+rVV10 barriers and other energies differed by a mean 0.018 eV (under 2%), and by at most 0.05 eV but for two reaction energies (0.13 and 0.28 eV), whose searches probably found different products. The other 2 weren't compared. RPBE has no dispersion term, so can put a state that dispersion binds, as it does a large adsorbed molecule, far too high. The methods' agreement is therefore also counted without it. A value “on a cluster” is a hybrid's on the slab, corrected to the named method on a cluster that is cut from it, and so isn't independent of that hybrid's. A relay comes back unchanged, so it can't change this energy. Any differences here only show which forms of the surface and the product each case's search found."], "members": [{"member": "HF", "note": "It's to the lowest product found, which is at another bond or site than the path. The path's own is +0.28 eV in r²SCAN+rVV10.", "r²SCAN+rVV10": -0.47, "HSE06-D3(BJ)": -0.26, "rev-vdW-DF2": -0.33, "RPBE": 0.22}, {"member": "H₂O", "note": "It's to the lowest product found, which is at another bond or site than the path. The path's own is +0.28 eV in r²SCAN+rVV10. ", "r²SCAN+rVV10": -0.48, "HSE06-D3(BJ)": -0.26, "rev-vdW-DF2": -0.34, "RPBE": 0.2}, {"member": "NH₃", "note": "It's to the lowest product found, which is at another bond or site than the path. The path's own is +0.27 eV in r²SCAN+rVV10.", "r²SCAN+rVV10": -0.48, "HSE06-D3(BJ)": -0.27, "rev-vdW-DF2": -0.34, "RPBE": 0.2}, {"member": "none", "note": "It's to the lowest product found, which is at another bond or site than the path. The path's own is +0.28 eV in r²SCAN+rVV10. ", "r²SCAN+rVV10": -0.48, "HSE06-D3(BJ)": -0.27, "rev-vdW-DF2": -0.34, "RPBE": 0.2}], "agreement": {"margin": 0.03, "all methods but RPBE": {"on_each_member's_sign": {"agree": 4, "disagree": 0}, "on_each_pair's_order": {"agree": 0, "disagree": 0, "too_close_to_tell": 6}}, "all methods": {"on_each_member's_sign": {"agree": 0, "disagree": 4}, "on_each_pair's_order": {"agree": 0, "disagree": 0, "too_close_to_tell": 6}}, "HSE06-D3(BJ) against r²SCAN+rVV10": {"on_each_member's_sign": {"agree": 4, "disagree": 0}, "on_each_pair's_order": {"agree": 0, "disagree": 0, "too_close_to_tell": 6}, "mean_difference": 0.212, "mean_absolute_difference_as_percent_of_the_mean_size": 44.5, "mean_absolute_difference_in_changes_between_members_as_percent_of_their_mean_size": null}, "rev-vdW-DF2 against r²SCAN+rVV10": {"on_each_member's_sign": {"agree": 4, "disagree": 0}, "on_each_pair's_order": {"agree": 0, "disagree": 0, "too_close_to_tell": 6}, "mean_difference": 0.14, "mean_absolute_difference_as_percent_of_the_mean_size": 29.3, "mean_absolute_difference_in_changes_between_members_as_percent_of_their_mean_size": null}, "RPBE against r²SCAN+rVV10": {"on_each_member's_sign": {"agree": 0, "disagree": 4}, "on_each_pair's_order": {"agree": 0, "disagree": 0, "too_close_to_tell": 6}, "mean_difference": 0.682, "mean_absolute_difference_as_percent_of_the_mean_size": 142.9, "mean_absolute_difference_in_changes_between_members_as_percent_of_their_mean_size": null}}}]}